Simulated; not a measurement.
{"series": "Metals through monolayer 1H-WSe₂ with no defect, at 2% biaxial tension", "what_changes": "the metal", "about": "These values are gathered from the members' own records, and the series may have further members that aren't given here. A pair of members is compared in the methods that have both. The methods disagree on it if two put it in opposite orders, each by more than any stated margin, and it's otherwise too close to tell if one is within that margin. Signs are counted likewise. A percentage is null where the mean size is within the margin. Agreement between methods doesn't show that they're right.", "quantities": [{"quantity": "the barrier for one neutral atom to pass through, from where it lands on the upper face (0 where it falls into the opening; a low one can hide a deep trap, as it leaves out the energy to get away), in eV", "methods_and_checks": ["Plane-wave PAW DFT in our DFT code, on a neutral, free-standing sheet. r²SCAN+rVV10 (in TaS₂ and NbS₂, rev-vdW-DF2) relaxed the minima and paths, which the learned potential PET-MAD-S 1.6 proposed, and the other functionals are single points at its structures. The barriers are unchecked, as we found no measured one for a metal's passage through a known opening. Against related measurements, mostly on supported sheets or bulk crystals, r²SCAN+rVV10 missed two of our marks. Taking a top under the free atom's energy plus 0.3 eV as passable, it gave 4 of 5 reported outcomes (3 of them inferred with DFT's help), but not the only one that was blocked, Au at bilayer silica. For K on graphene it gave a binding 46% (0.46 eV) stronger, and a height just over 7% lower, than those on graphite, against marks of 25% and 7%. It met our marks on 6 bond lengths in graphene's holes (1.2% off on average; 4 are EXAFS fits of N-doped carbon powders) and on adatoms' sites and magnetism (5 of 6 right, but not Co's site). The search can miss a lower path or minimum. A second one, with other random starts and twice the effort, moved 5 of 58 random cases' barriers by over 0.1 eV: one down by 0.4 eV (53%), and four up by 8 to 14%. Another learned potential led DFT to a barrier over 0.1 eV lower in 2 of 27 (by 4 to 5%), and to such a deeper minimum in 1 of 28 (by 7% of its binding). Cells about twice as large moved 10 barriers by 0.05 eV on average (1.5% of their mean, but 45% of the smallest), and their binding energies by up to 7%, though the cases that depend most on the k-mesh weren't among them. In 4 cases VASP, on the same structures, differed by up to 0.02 eV in the barrier (at most 8%) and up to 0.13 eV in the binding energy (29% of that one)."], "members": [{"member": "Li", "r²SCAN+rVV10": 2.68, "HSE06+rVV10": 2.5, "rev-vdW-DF2": 2.79, "RPBE": 2.66}, {"member": "Na", "r²SCAN+rVV10": 5.03, "HSE06+rVV10": 4.92, "rev-vdW-DF2": 5.02, "RPBE": 5.16}, {"member": "Al", "note": "The program couldn't confirm that the top is a first-order saddle.", "r²SCAN+rVV10": 1.72, "HSE06+rVV10": 1.75, "rev-vdW-DF2": 1.87, "RPBE": 1.77}, {"member": "Ti", "note": "A trap lies on the path, out of which the atom has to climb about 1.7 eV in r²SCAN+rVV10, more than the barrier from above. In r²SCAN+rVV10 the cell's moment is 4 μB at the upper landing and 0 at the top, so the barrier assumes that the spin changes freely on the way.", "r²SCAN+rVV10": 0.49, "HSE06+rVV10": 0.62, "rev-vdW-DF2": 0.16, "RPBE": 0.36}, {"member": "Cr", "note": "In r²SCAN+rVV10 the cell's moment is 6 μB at the upper landing and 2 at the top, so the barrier assumes that the spin changes freely on the way.", "r²SCAN+rVV10": 1.46, "HSE06+rVV10": 2.06, "rev-vdW-DF2": 0.79, "RPBE": 1.18}, {"member": "Mn", "note": "In r²SCAN+rVV10 the cell's moment is 5 μB at the upper landing and 3 at the top, so the barrier assumes that the spin changes freely on the way.", "r²SCAN+rVV10": 1.05, "HSE06+rVV10": 1.23, "rev-vdW-DF2": 0.64, "RPBE": 0.79}, {"member": "Co", "note": "A trap lies on the path, out of which the atom has to climb about 1.0 eV in r²SCAN+rVV10, more than the barrier from above.", "r²SCAN+rVV10": 0.66, "HSE06+rVV10": 0.83, "rev-vdW-DF2": 0.55, "RPBE": 0.68}, {"member": "Ni", "r²SCAN+rVV10": 1.1, "HSE06+rVV10": 1.07, "rev-vdW-DF2": 1.04, "RPBE": 1.08}, {"member": "Cu", "r²SCAN+rVV10": 1.46, "HSE06+rVV10": 1.66, "rev-vdW-DF2": 1.6, "RPBE": 1.85}, {"member": "Mo", "note": "A trap lies on the path, out of which the atom has to climb about 2.2 eV in r²SCAN+rVV10, more than the barrier from above. In r²SCAN+rVV10 the cell's moment is 6 μB at the upper landing and 4 at the top, so the barrier assumes that the spin changes freely on the way. The top is a crossing of two electronic states, and not a smooth saddle. Other functionals would put that crossing elsewhere, so their single points there are probably too low.", "r²SCAN+rVV10": 0.8, "HSE06+rVV10": 0.82, "rev-vdW-DF2": 0.2, "RPBE": 0.64}, {"member": "Ru", "note": "A trap lies on the path, out of which the atom has to climb about 0.9 eV in r²SCAN+rVV10, more than the barrier from above.", "r²SCAN+rVV10": 0.66, "HSE06+rVV10": 0.64, "rev-vdW-DF2": 0.52, "RPBE": 0.96}, {"member": "Pd", "r²SCAN+rVV10": 2.87, "HSE06+rVV10": 3.11, "rev-vdW-DF2": 2.75, "RPBE": 2.97}, {"member": "Ag", "r²SCAN+rVV10": 3.25, "HSE06+rVV10": 3.12, "rev-vdW-DF2": 3.51, "RPBE": 3.98}, {"member": "In", "r²SCAN+rVV10": 4.45, "HSE06+rVV10": 4.26, "rev-vdW-DF2": 4.6, "RPBE": 4.85}, {"member": "Ta", "note": "A trap lies on the path, out of which the atom has to climb about 3.1 eV in r²SCAN+rVV10, more than the barrier from above. In r²SCAN+rVV10 the cell's moment is 5 μB at the upper landing and 3 at the top, so the barrier assumes that the spin changes freely on the way. The top is a crossing of two electronic states, and not a smooth saddle. Other functionals would put that crossing elsewhere, so their single points there are probably too low.", "r²SCAN+rVV10": 0.31, "HSE06+rVV10": 0.25, "rev-vdW-DF2": 0.22, "RPBE": 0.3}, {"member": "W", "note": "A trap lies on the path, out of which the atom has to climb about 3.1 eV in r²SCAN+rVV10, more than the barrier from above. In r²SCAN+rVV10 the cell's moment is 6 μB at the upper landing and 4 at the top, so the barrier assumes that the spin changes freely on the way. The top is a crossing of two electronic states, and not a smooth saddle. Other functionals would put that crossing elsewhere, so their single points there are probably too low.", "r²SCAN+rVV10": 0.33, "HSE06+rVV10": 0.26, "rev-vdW-DF2": 0.13, "RPBE": 0.27}, {"member": "Ir", "note": "A trap lies on the path, out of which the atom has to climb about 1.3 eV in r²SCAN+rVV10, more than the barrier from above. The finer k-mesh moved r²SCAN+rVV10's barrier from 0.38 to 0.46 eV, so it probably depends on the cell's size too.", "r²SCAN+rVV10": 0.46, "HSE06+rVV10": 0.42, "rev-vdW-DF2": 0.53, "RPBE": 0.87}, {"member": "Pt", "note": "The top is a crossing of two electronic states, and not a smooth saddle. Other functionals would put that crossing elsewhere, so their single points there are probably too low.", "r²SCAN+rVV10": 1.75, "HSE06+rVV10": 1.82, "rev-vdW-DF2": 1.81, "RPBE": 2.12}, {"member": "Au", "r²SCAN+rVV10": 2.91, "HSE06+rVV10": 2.66, "rev-vdW-DF2": 3.2, "RPBE": 3.84}], "agreement": {"margin": 0.1, "all methods": {"on_each_member's_sign": {"agree": 19, "disagree": 0}, "on_each_pair's_order": {"agree": 144, "disagree": 13, "too_close_to_tell": 14}}, "HSE06+rVV10 against r²SCAN+rVV10": {"on_each_member's_sign": {"agree": 19, "disagree": 0}, "on_each_pair's_order": {"agree": 158, "disagree": 2, "too_close_to_tell": 11}, "mean_difference": 0.0295, "mean_absolute_difference_as_percent_of_the_mean_size": 8.1, "mean_absolute_difference_in_changes_between_members_as_percent_of_their_mean_size": 13.8}, "rev-vdW-DF2 against r²SCAN+rVV10": {"on_each_member's_sign": {"agree": 19, "disagree": 0}, "on_each_pair's_order": {"agree": 151, "disagree": 4, "too_close_to_tell": 16}, "mean_difference": -0.0795, "mean_absolute_difference_as_percent_of_the_mean_size": 11.9, "mean_absolute_difference_in_changes_between_members_as_percent_of_their_mean_size": 19.5}, "RPBE against r²SCAN+rVV10": {"on_each_member's_sign": {"agree": 19, "disagree": 0}, "on_each_pair's_order": {"agree": 153, "disagree": 4, "too_close_to_tell": 14}, "mean_difference": 0.152, "mean_absolute_difference_as_percent_of_the_mean_size": 14.3, "mean_absolute_difference_in_changes_between_members_as_percent_of_their_mean_size": 23.4}}}, {"quantity": "the atom's binding energy in the deepest minimum that was found at the opening with the sheet's atoms in their places, from the free atom (positive where it binds), in eV", "methods_and_checks": ["Plane-wave PAW DFT in our DFT code, on a neutral, free-standing sheet. r²SCAN+rVV10 (in TaS₂ and NbS₂, rev-vdW-DF2) relaxed the minima and paths, which the learned potential PET-MAD-S 1.6 proposed, and the other functionals are single points at its structures. The barriers are unchecked, as we found no measured one for a metal's passage through a known opening. Against related measurements, mostly on supported sheets or bulk crystals, r²SCAN+rVV10 missed two of our marks. Taking a top under the free atom's energy plus 0.3 eV as passable, it gave 4 of 5 reported outcomes (3 of them inferred with DFT's help), but not the only one that was blocked, Au at bilayer silica. For K on graphene it gave a binding 46% (0.46 eV) stronger, and a height just over 7% lower, than those on graphite, against marks of 25% and 7%. It met our marks on 6 bond lengths in graphene's holes (1.2% off on average; 4 are EXAFS fits of N-doped carbon powders) and on adatoms' sites and magnetism (5 of 6 right, but not Co's site). The search can miss a lower path or minimum. A second one, with other random starts and twice the effort, moved 5 of 58 random cases' barriers by over 0.1 eV: one down by 0.4 eV (53%), and four up by 8 to 14%. Another learned potential led DFT to a barrier over 0.1 eV lower in 2 of 27 (by 4 to 5%), and to such a deeper minimum in 1 of 28 (by 7% of its binding). Cells about twice as large moved 10 barriers by 0.05 eV on average (1.5% of their mean, but 45% of the smallest), and their binding energies by up to 7%, though the cases that depend most on the k-mesh weren't among them. In 4 cases VASP, on the same structures, differed by up to 0.02 eV in the barrier (at most 8%) and up to 0.13 eV in the binding energy (29% of that one)."], "members": [{"member": "Li", "r²SCAN+rVV10": 1.51, "HSE06+rVV10": 1.51, "rev-vdW-DF2": 1.32, "RPBE": 0.98}, {"member": "Na", "r²SCAN+rVV10": 1.1, "HSE06+rVV10": 1.05, "rev-vdW-DF2": 0.78, "RPBE": 0.43}, {"member": "Al", "note": "The program couldn't confirm that the top is a first-order saddle.", "r²SCAN+rVV10": 1.22, "HSE06+rVV10": 1.33, "rev-vdW-DF2": 1.15, "RPBE": 0.64}, {"member": "Ti", "note": "In its deepest minimum the guest has taken the site of one W, which it has pushed 1.8 Å away. That minimum still counts, as that atom keeps at least half of its bonds.", "r²SCAN+rVV10": 2.87, "HSE06+rVV10": 2.91, "rev-vdW-DF2": 3.14, "RPBE": 2.21}, {"member": "Cr", "r²SCAN+rVV10": 0.93, "HSE06+rVV10": 0.8, "rev-vdW-DF2": 0.93, "RPBE": 0.44}, {"member": "Mn", "r²SCAN+rVV10": 0.72, "HSE06+rVV10": -0.05, "rev-vdW-DF2": 1.16, "RPBE": 0.26}, {"member": "Co", "r²SCAN+rVV10": 2.14, "HSE06+rVV10": 1.17, "rev-vdW-DF2": 2.5, "RPBE": 1.46}, {"member": "Ni", "r²SCAN+rVV10": 2.97, "HSE06+rVV10": 2.09, "rev-vdW-DF2": 3.02, "RPBE": 2.04}, {"member": "Cu", "r²SCAN+rVV10": 1.37, "HSE06+rVV10": 1.04, "rev-vdW-DF2": 0.96, "RPBE": 0.37}, {"member": "Mo", "note": "In its deepest minimum the guest has opened a bond of the sheet, and pushed one W 1.5 Å from its site. That minimum still counts, as each atom keeps at least half of its bonds. The top is a crossing of two electronic states, and not a smooth saddle. Other functionals would put that crossing elsewhere, so their single points there are probably too low.", "r²SCAN+rVV10": 2.15, "HSE06+rVV10": 2.58, "rev-vdW-DF2": 2.8, "RPBE": 1.4}, {"member": "Ru", "r²SCAN+rVV10": 2.48, "HSE06+rVV10": 2.04, "rev-vdW-DF2": 3.03, "RPBE": 1.79}, {"member": "Pd", "r²SCAN+rVV10": 2.4, "HSE06+rVV10": 2.02, "rev-vdW-DF2": 2.1, "RPBE": 1.3}, {"member": "Ag", "r²SCAN+rVV10": 0.72, "HSE06+rVV10": 0.62, "rev-vdW-DF2": 0.59, "RPBE": 0.07}, {"member": "In", "r²SCAN+rVV10": 1.09, "HSE06+rVV10": 1.16, "rev-vdW-DF2": 0.95, "RPBE": 0.33}, {"member": "Ta", "note": "In its deepest minimum the guest has opened a bond of the sheet, and pushed one W 1.6 Å from its site. That minimum still counts, as each atom keeps at least half of its bonds. The top is a crossing of two electronic states, and not a smooth saddle. Other functionals would put that crossing elsewhere, so their single points there are probably too low.", "r²SCAN+rVV10": 4.83, "HSE06+rVV10": 5.31, "rev-vdW-DF2": 4.52, "RPBE": 3.41}, {"member": "W", "note": "In r²SCAN+rVV10 a minimum with an atom of the sheet out of its place lies 0.26 eV deeper. In its deepest minimum the guest has opened a bond of the sheet, and pushed one W 1.5 Å from its site. That minimum still counts, as each atom keeps at least half of its bonds. The top is a crossing of two electronic states, and not a smooth saddle. Other functionals would put that crossing elsewhere, so their single points there are probably too low.", "r²SCAN+rVV10": 4.0, "HSE06+rVV10": 4.54, "rev-vdW-DF2": 4.31, "RPBE": 2.92}, {"member": "Ir", "note": "In its deepest minimum the guest has opened a bond of the sheet, and pushed one W 1.5 Å from its site. That minimum still counts, as each atom keeps at least half of its bonds. The finer k-mesh moved r²SCAN+rVV10's barrier from 0.38 to 0.46 eV, so it probably depends on the cell's size too.", "r²SCAN+rVV10": 3.58, "HSE06+rVV10": 3.8, "rev-vdW-DF2": 3.59, "RPBE": 2.18}, {"member": "Pt", "note": "The top is a crossing of two electronic states, and not a smooth saddle. Other functionals would put that crossing elsewhere, so their single points there are probably too low.", "r²SCAN+rVV10": 2.87, "HSE06+rVV10": 2.75, "rev-vdW-DF2": 2.84, "RPBE": 1.92}, {"member": "Au", "r²SCAN+rVV10": 0.96, "HSE06+rVV10": 0.82, "rev-vdW-DF2": 0.87, "RPBE": 0.26}], "agreement": {"margin": 0.1, "all methods": {"on_each_member's_sign": {"agree": 17, "disagree": 0, "too_close_to_tell": 2}, "on_each_pair's_order": {"agree": 136, "disagree": 18, "too_close_to_tell": 17}}, "HSE06+rVV10 against r²SCAN+rVV10": {"on_each_member's_sign": {"agree": 18, "disagree": 0, "too_close_to_tell": 1}, "on_each_pair's_order": {"agree": 152, "disagree": 7, "too_close_to_tell": 12}, "mean_difference": -0.127, "mean_absolute_difference_as_percent_of_the_mean_size": 15.5, "mean_absolute_difference_in_changes_between_members_as_percent_of_their_mean_size": 35.9}, "rev-vdW-DF2 against r²SCAN+rVV10": {"on_each_member's_sign": {"agree": 19, "disagree": 0}, "on_each_pair's_order": {"agree": 144, "disagree": 10, "too_close_to_tell": 17}, "mean_difference": 0.0342, "mean_absolute_difference_as_percent_of_the_mean_size": 11.6, "mean_absolute_difference_in_changes_between_members_as_percent_of_their_mean_size": 26.4}, "RPBE against r²SCAN+rVV10": {"on_each_member's_sign": {"agree": 18, "disagree": 0, "too_close_to_tell": 1}, "on_each_pair's_order": {"agree": 151, "too_close_to_tell": 17}, "mean_difference": -0.816, "mean_absolute_difference_as_percent_of_the_mean_size": 38.8, "mean_absolute_difference_in_changes_between_members_as_percent_of_their_mean_size": 23.1}}}]}